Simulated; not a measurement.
{"formula": "Y2Mg2Cu3", "space_group": "C2/m", "property": "optical response and colour of a metal", "method": {"name": "r²SCAN", "program": "dft", "known_error": "In our tests on 21 metals, its reflectance near 633 nm missed the measured one by 4 percentage points in the median, but by 19 to 28 in copper, TiN and AuAl₂, and in an earlier test by 38 in VN."}, "notes": ["The spectrum is that of independent particles, without local fields or spin–orbit coupling. The free electrons' damping isn't calculated, but taken as 0.1 eV. The transitions between bands are smeared by 0.1 eV, and their lifetimes, which would smooth peaks and dips, are left out.", "A reflectance is a flat surface's at normal incidence, and the colour is that of its mirror reflection in daylight. They and ε are means over polarisations. The film is free-standing and has that mean ε, and the sunlight is AM1.5G. The sphere is far smaller than the wavelength, and a value for a range is a mean over photon energy.", "r²SCAN puts the filled d bands of Cu too high, so any transitions from them begin too low, in a true metal by some tenths of an eV.", "The lowest plasmon is taken as the first energy at which ε₁ rises through zero with an ε₂ under 2, or under 5 if that zero is sharp. The strongest peak of energy loss can lie far higher. Over 8 eV ε₁ often grazes zero, so the plasmon can be many eV wide, and another zero could have counted. Its energy hasn't been tested against measurement."], "values": {"unscreened_plasma_energy_of_free_electrons_eV": 3.04, "least_unscreened_plasma_energy_over_polarisations_eV": 2.5, "polarisation_of_plasmon_and_onset": "in the direction in which the crystal conducts best", "lowest_plasmon_eV": 12.16, "interband_onset_eV": null, "reflectance_percent": {"450 nm": 52, "550 nm": 55, "633 nm": 59, "650 nm": 60}, "permittivity_at_633_nm": {"ε1": -6.7, "ε2": 14}, "interband_ε2": {"0.5 eV": 99, "0.75 eV": 61, "1 eV": 36, "1.25 eV": 25, "1.5 eV": 19, "2 eV": 14, "3 eV": 8.7, "5 eV": 4.8}, "plasmonic_quality_−ε1/ε2_at_633_nm": 0.47, "colour_CIELAB": {"L*": 79, "a*": 1, "b*": 4, "C*": 4}, "sunlight_absorbed_by_an_opaque_piece_percent": 37, "daylight_through_a_10_nm_film_percent": 32, "width_of_hyperbolic_range_eV": 0.0, "absorption_of_a_small_sphere_in_water_um2_per_um3": {"400 to 700 nm": 24, "700 to 1350 nm": 5.7}, "mean_interband_ε2_from_800_to_2500_nm": 43}, "structure": {"cell": {"a": 14.318, "b": 4.441, "c": 11.42, "beta": 128.56}, "sites": [["Y", "4i", 0.0551, 0, 0.3909], ["Y", "4i", 0.3022, 0, 0.2291], ["Mg", "4i", 0.3315, 0, 0.7138], ["Mg", "4i", 0.4098, 0, 0.0359], ["Cu", "4i", 0.0556, 0, 0.1326], ["Cu", "4i", 0.1754, 0, 0.913], ["Cu", "4i", 0.2698, 0, 0.4478]], "relaxed_in": "r²SCAN", "starting_structure": "a calculated one from the Alexandria database"}, "ground_state": {"method": "r²SCAN", "program": "dft", "energy_above_hull_meV_per_atom": 95, "magnetic_order": "none"}, "notes_on_the_results": {"notes": ["The free electrons' plasma energy is 3.04 eV (3.7 along b, 2.9 at 23° from c and 2.5 at 15° from a). The plasmon is given for light polarised in the direction in which the crystal conducts best. That polarisation's ε₁ first rises through zero at 3.43 eV, but with an ε₂ of 6.5 that is too damped to count as a plasmon. The lowest zero that is sharp, or has little loss, is the plasmon at 12.16 eV.", "For light polarised in the direction in which the crystal conducts best, the ε₂ of the transitions between bands is already over 1 at 0.3 eV, the lowest energy that is looked at, so no onset is given. A clear window, in which it stays under 1 just above the plasmon, is looked for only where the plasmon lies under 5 eV.", "At 633 nm, depending on the polarisation, the reflectance runs from 54 to 62%, a contrast of 8 points.", "The absorption of a small sphere of it in water has no strong, clear peak between 0.5 and 5 eV, but rises to 105 μm² per μm³ by 5 eV. The sphere's plasmon needs ε₁ near −3.5 and a small ε₂.", "From 3.43 eV to 4.01 eV, ε₁ is negative for one polarisation and positive for another. But to count as hyperbolic it has to be larger in size than ε₂ in both, and no such range is 0.05 eV wide. Within that stretch it comes nearest at 3.76 eV, where ε is −4.3 + 7.5i at 28° from a and 1.7 + 7.7i along b."]}, "run_times": {"this_property": ["r²SCAN single point with independent-particle optics (14 atoms, 200 k-points, 100-point k-mesh for the optics, 203 bands, k·p interpolation between the k-points): 77 s on 16 vCPUs (Intel Xeon)."]}}